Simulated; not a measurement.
{"formula": "La5Zn2Al", "space_group": "I4/mcm", "property": "orbital make-up of the electronic states", "method": {"name": "r²SCAN, with Löwdin's projections of the states", "program": "our DFT code", "known_error": "In our tests on 61 crystals, our DFT code and VASP agreed within 0.05 eV on a centre and 1 point on a share nine times in ten, but another choice of orbitals often changes a share by 10 to 60% of itself, and typically moves a centre by 0.1 eV, or by 0.3 for an early metal's d and 0.7 for a metal's p."}, "notes": ["Our DFT code projects the states on free atoms' orbitals, made orthogonal by Löwdin's method, and our own script averages over energy, so counts and shares are approximate.", "A shell's centre is the mean energy of the middle 80% of its filled states, over all its element's atoms, and its marks are the means around their 10% and 90% points. Its count includes its share of the bonds, so a formally empty shell has one too.", "In our tests against measurement (in arXiv:1505.05245 and arXiv:2007.11150), r²SCAN put the d states of Zn and Cd 1.6 to 3.2 eV too high.", "Energies are from the Fermi level, and states are counted down to −12 eV, or −17 for La 5d, Zn 3d and Al 3p. A shell may have gaps between its marks, so its centre is a mean and needn't be a level. Weight in a distant band can pull a mark far out, and the centre too.", "Densities of states are of both spins, and are converged to about 5%, except beside narrow peaks and in dips. Those at the Fermi level are averaged over about 0.1 eV, so beside a steep edge they take in its tail.", "The rest of the states lies in shells that aren't named, such as most elements' outer s, or in no orbital, as between the atoms. Most metals' empty p shells aren't projected on, so their neighbours' counts and shares take in part of that weight.", "The d shell of La is wide enough to take in part of the neighbours' states, so its weight in the filled states and at the Fermi level can be too high.", "The f shell of La is empty in the free atom, so its count is mixed in from other states, and its weight in the filled states and at the Fermi level depends much on the projection."], "caution": "The crystal's structure or ground state is in some doubt; see the notes after the results.", "structure": {"cell": {"a": 8.607, "c": 12.844}, "sites": [["La", "4c", 0, 0, 0], ["La", "16l", 0.1602, 0.6602, 0.1497], ["Zn", "8h", 0.3651, 0.8651, 0], ["Al", "4a", 0, 0, 0.25]], "relaxed_in": "r²SCAN", "starting_structure": "a calculated one from the Alexandria database"}, "values": {"filled_shells": {"La 5d": {"electrons_per_atom": 2.4, "centre_eV": -1.23, "lower_mark_eV": -4.0, "upper_mark_eV": -0.2}, "La 4f": {"electrons_per_atom": 0.1, "centre_eV": -0.73, "lower_mark_eV": -3.0, "upper_mark_eV": -0.1}, "Zn 3d": {"electrons_per_atom": 9.9, "centre_eV": -7.12, "lower_mark_eV": -7.2, "upper_mark_eV": -7.1}, "Al 3p": {"electrons_per_atom": 2.1, "centre_eV": -1.22, "lower_mark_eV": -2.0, "upper_mark_eV": -0.3}}, "states_at_the_fermi_level_per_eV_per_atom": 1.01, "mean_states_per_eV_per_atom_in_ranges_from_the_fermi_level": {"−1.5 to 0 eV": 1.02, "−0.3 to 0 eV": 1.07, "0 to 0.3 eV": 1.0, "0 to 1.5 eV": 1.21}, "shares_at_the_fermi_level_percent": {"La 5d": 67, "Al 3p": 8, "La 4f": 8, "the rest": 16}, "states_at_the_fermi_level_per_eV_per_atom_of_its_element": {"La 5d": 1.09, "La 4f": 0.13, "Zn 3d": 0.014, "Al 3p": 0.69}}, "ground_state": {"method": "r²SCAN", "program": "our DFT code", "energy_above_hull_meV_per_atom": 33, "magnetic_order": "ferromagnetic"}, "notes_on_the_results": {"notes": ["Within 1.5 eV of the Fermi level the density of states, per eV and atom and averaged over about 0.1 eV, is highest (1.45) at the upper end of that range. Within 1.5 eV of the Fermi level it is lowest (0.79) at −1.45 eV.", "The remaining notes are on the crystal's structure and ground state.", "DFT often gives a metal weak moments that the real one lacks, so this one's may not be real."]}, "run_times": {"this_property": ["Our DFT code, r²SCAN single point with density of states, 2 runs (16 atoms, 6×6×6 k-mesh, 10×10×10 k-mesh for the density of states, spin-polarised): 2.3 to 2.8 min each on 16 vCPUs (AMD EPYC)."]}}